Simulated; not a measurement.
{"formula": "MgTiNi2Bi2", "space_group": "I-42d", "property": "Bader charges", "method": {"name": "r²SCAN, with Bader's analysis of the density", "program": "our DFT code", "known_error": "In our tests on over 100 crystals, our DFT code's and VASP's mean charges of an element differed by 0.01 e in the median, and by about 0.3 e at most, in perchlorates, where our DFT code's match a calculation with all the electrons."}, "notes": ["A Bader charge is not an oxidation state: in a salt it's usually smaller, and in an alloy it also counts how the atoms share the space.", "Our own script averages the atoms' charges, and gives any maximum of the density on a bond between two like atoms of a non-metal or metalloid to those atoms.", "The values leave out spin–orbit coupling.", "The remaining notes are on the crystal's structure and ground state.", "Without spin–orbit coupling, the gap in r²SCAN of a compound of Pb, Bi or Po can be far wider than the real one, as it is in PbTe and Bi₂Te₃."], "values": {"mean_charges_e": {"Mg": 1.6, "Ti": 1.36, "Ni": -0.89, "Bi": -0.59}, "mean_basin_volumes_Å3": {"Mg": 6.2, "Ti": 11.9, "Ni": 17.8, "Bi": 30.1}}, "structure": {"cell": {"a": 6.1, "c": 12.234}, "sites": [["Mg", "4a", 0, 0, 0], ["Ti", "4b", 0, 0, 0.5], ["Ni", "8d", 0.272, 0.25, 0.125], ["Bi", "8c", 0, 0, 0.2455]], "relaxed_in": "r²SCAN", "starting_structure": "a calculated one from the Open Quantum Materials Database"}, "ground_state": {"method": "r²SCAN", "program": "our DFT code", "energy_above_hull_meV_per_atom": 0, "magnetic_order": "none"}, "run_times": {"this_property": ["Our DFT code, r²SCAN single point with Bader charges (12 atoms, 200 k-points): 35 s on 4 vCPUs (AMD EPYC)."]}}